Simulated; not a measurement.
{"title": "Selective deposition: Ru(EtCp)₂ [bis(ethylcyclopentadienyl)ruthenium] on a layer of the inhibitor butanal on bare Ru(0001)", "layer": {"each_molecule_binds_by": "butanal → C₄H₇O* + ½ H₂", "molecules_in_the_full_cell": 6, "molecules_per_nm2": 3.8, "note": "The layer is taken as given here, whether or not it would form and last at a process's temperature."}, "notation": "A star marks what is bound to the surface, and an inhibitor's group is written as its formula in square brackets.", "series": [{"series": "Selective deposition: Ru(EtCp)₂ [bis(ethylcyclopentadienyl)ruthenium] on a layer of butanal on each surface", "what_changes": "the surface"}, {"series": "Selective deposition: each precursor on a layer of butanal on bare Ru(0001)", "what_changes": "the precursor"}, {"series": "Selective deposition: Ru(EtCp)₂ [bis(ethylcyclopentadienyl)ruthenium] on a layer of each inhibitor on bare Ru(0001)", "what_changes": "the inhibitor"}], "method": {"slab": "The slab was cut from the bulk crystal, with 4 atomic layers. The lowest 2 are held at the bulk's places. Its pattern was then repeated in a wider cell. Learned potentials proposed the layer's packing. For this record DFT relaxed all but the 50 held atoms of the slab's 172 (Ru₁₀₀C₂₄H₄₂O₆), in a periodic cell of 13.49 by 13.49 Å at 120° (1.57 nm²) that is 30 Å high. Those atoms and that height are the full layer's.", "dft": "Plane-wave PAW DFT, with a cutoff of 540 eV (around which the plane waves fade out), a 2×2 mesh of k-points shifted from Γ by 0.5 and 0.5 of a step, Gaussian smearing of 0.2 eV and a dipole correction. Each gas is one molecule in a box, at the same cutoff. Structures were converged on r²SCAN+rVV10's own forces, to 0.05 eV/Å, or at worst 0.1, unless a doubt says otherwise, by our optimiser, in which a learned potential only chooses the next point. Each energy is then a single point with a search for lower electronic states, magnetic ones included. The values in optB88-vdW and rev-vdW-DF2 are such single points on r²SCAN+rVV10's structures, and not those methods' own minima or saddles.", "search": "The structures were proposed by the potential PET-MAD (PET-MAD-S 1.6, learned from r²SCAN without spin), with D3(BJ) added. For binding, the whole precursor was dropped on the layer from up to 28 starts, and the lowest were briefly annealed with the layer. A reaction's own start counts as bound too, unless the potential's way in to it has a hump that would hinder it. A lower start behind such a hump is noted, or listed as a reaction if it binds by over 1.8 eV. Each search's energies count from the lowest, in DFT, of a few forms of the layer alone, among them any lower one that it had itself made. These reactions were searched, unless a note says otherwise: the sort that is fastest on the clean face and up to two others, at the roomiest places that the layer leaves, and the likeliest of a few sorts of attack on the inhibitor. For each, the precursor was lowered into the layer from up to 28 starts, held with its bonds half made, and annealed. The lowest structures were climbed to saddles, or scanned along those bonds. Where the top was low, the precursor was also drawn back out by stages, to look for a higher point on its way in. DFT then converged the best path's top and its products, but didn't follow the path between them. A saddle has a negative curvature in DFT along the reacting bonds, and may have soft unstable motions besides. Where none was reached, the top is a structure that springs held, without the springs' energy, which can lie above or below the true saddle. Where the way in has a top too, the values are for the one whose free energy at 500 K is estimated to be higher, and each rate takes whichever is higher by its own method and temperature. A second learned potential also annealed some of the best structures, and its structure is used where DFT found that clearly lower. A lower pose or path, or another reaction altogether, may exist.", "states": "All of these are r²SCAN+rVV10's, unless a key names another method. An atom's number is its place in the cell, and a bonded neighbour is any atom within about 1.3 times the sum of the covalent radii, which at a saddle can be a mere contact. Energies count from the surface before the step, with any arriving gas far away. The dipole is the whole cell's, and is positive where its positive end is on top. The room above a site is the mean distance to the inhibitors' nearest heavy atom from points 1.5, 3 and 4.5 Å above it, each counted up to 6 Å. Positions are those of the precursor and the atoms that hold it, with the vacuum along +z.", "rates": "Rates are by transition-state theory, from each named method's energies on r²SCAN+rVV10's structures, with a value for each temperature. The spread is the range of the methods' logarithms. rev-vdW-DF2 and optB88-vdW are close kin, so their agreement shows little. Gases are ideal, with their translation, rigid rotation, symmetry number and spin. Estimated vibrations come from a rule of ours, which turns a gas's rigid motions into soft vibrations and is fitted to calculated ones, so their prefactors are only typical ones. On 919 calculated states, most of them outside that fit, it misses the free energy's thermal part by 12% on average (about 13-fold in a rate at 280 °C), and by far more with bulky ligands, so it's shifted to match a like calculated state where there is one. For a bulky precursor that is bonded or reacting on an insulator's layer, that shift instead comes from fits of ours to how tightly its structure is held, made on about 4,000 calculated states. With each face left out in turn, they miss those states' thermal part by 5% on average (about threefold in a rate at 250 °C). They're less sure in the most crowded states, and at a top that is no saddle. On a conductor's layer the same fits are used, and are less sure, since they were made on insulators. They're corrected there by half of their mean miss on the clean face, for that precursor or else for others. Every site is taken to cover 0.2 nm², to match the calculated one, to ignore its neighbours and to trap each molecule that strikes it while it's empty. Desorption follows from that by detailed balance. “At once” marks a constant over kT/h, about 10¹³ s⁻¹, where this theory fails and no spread is given. A reaction's rate is how fast an unreacted site is converted for good, if that were its only reaction. A product can fall back until its by-product leaves, or until a further step uses it up, which is assumed to take a second. Only the time that a site spends unreacted is counted, so a rate can exceed that step's. An H atom that splits off an arriving molecule on a metal is assumed not to return. The rate includes the wait for a molecule, so it can't exceed the collisions, and methods that all reach that limit may still differ on the barrier. Tunnelling, other conformers and a weakly bound molecule's free gliding are left out, so the spread isn't the whole error. These are single steps on an ideal face, and not rates of growth."}, "known_errors": ["This method's transition states missed our check against measurements: r²SCAN+rVV10 put 18 of 19, mostly of small molecules on silicon and metals, lower against the gas than experiments do, and was off by 0.38 eV on average (76% of their mean size, or 3.7 decades in a rate at 250 °C), and rev-vdW-DF2 by 0.30 eV (59%). A second check judged r²SCAN+rVV10's mean errors by pass marks that we fixed beforehand. Its measurements are mostly of small molecules, and its desorptions mostly of weakly bound ones, near 200 K. The 55 free-energy barriers to desorption from metals were 22% off, mostly too high, which passes, but is no better than guessing one value for all (rev-vdW-DF2 was 30% off, mostly too low, and misses). Without Au and Ag r²SCAN+rVV10's error is 32%, which would miss. The 31 on bare oxides and graphite were 18% off, which passes (rev-vdW-DF2 was 29% off, and misses). The 20 prefactors of desorption were 1.5 decades off, mostly too high, which only just passes, but is no better than guessing one value for all. The 16 free-energy barriers to a first reaction on metals were 26% off, mostly too low, which misses (rev-vdW-DF2 was 26% off, mostly too low, and misses). The 14 free-energy barriers to a layer's decomposition on metals were 51% off, mostly too high, which misses, and is no better than guessing one value for all (rev-vdW-DF2 was 50% off, and misses). The worst was four times too high, in a perfect layer that left its fragments no free site, and 3 more layers gave no value. The 10 chances that a precursor reacts at a collision were 4.2 decades off, too high in 8, which misses, and is no better than guessing one value for all (rev-vdW-DF2 was 4.0 decades off, too high in 8, and misses). About half of those references are our estimates from the dose that saturates a face, whereas the calculation is for its best site. The 12 chances that H₂ or CH₄ reacts at a collision with a metal were 1.6 decades off, too high in 12, which passes (rev-vdW-DF2 was 1.0 decades off, too high in 10, and passes). The 43 full layers' densities were 27% off, which misses. On metals the outcome was right for 42 of 43 molecules that react on heating, and 18 of 27 that leave whole, which misses. Another 5 of its slowest cases hadn't ended. No rate was checked for a precursor of Mo, Ru or Hf, on a native oxide, or for any precursor on a layer.", "The layer is one packing in a small periodic cell, on an ideal slab, and a missing molecule repeats in every cell. A real layer has a range of gaps, and boundaries and dirt, and can spread aside to make room. A co-reactant can also change it, as by hydrolysing a silane's remaining ligands. So these numbers don't say whether a real film grows. No barrier in a layer has been checked against a measurement.", "Forty cases on layers were searched again, from another seed and with twice the effort. In r²SCAN+rVV10, 76 bound states moved by 0.06 eV on average (5% of the binding), and three were lower by 0.2 to 0.9 eV. 126 reactions' tops moved by 0.15 eV (13% of their mean distance from the gas's level): 12 were lower by 0.2 to 1.3 eV, and 14 higher by 0.2 to 1.0. So the fastest rate at 250 °C moved over a hundredfold on 17 of 75 faces. Both searches share their potentials and their rules for sites, and can miss the same path.", "Outside the rates, energies are electronic ones, extrapolated to no smearing, with no zero-point, thermal or entropy terms and no spin–orbit coupling. They hold for this slab and coverage, and the slab's size wasn't varied for this case.", "These are calculated steps on ideal slabs, and no forecast of whether or where a film grows, even where the methods agree. A rule that we built on such steps called 22 of 50 published cases of selective deposition rightly (44%), where always saying “no selectivity” gets 25."], "on_the_full_layer": {"the_layer_alone": {"room_above_the_roomiest_site_Å": 2.1, "work_function_eV": 3.73, "dipole_e_Å": 1.19}, "binding": {"value": {"quantity": "adsorption energy of the whole precursor, which is negative where it binds", "eV": {"r²SCAN+rVV10": -0.82, "optB88-vdW": -0.97, "rev-vdW-DF2": -0.7}, "agreement": "The slab's 3 methods with dispersion agree on the sign, and span 0.27 eV, or 33% of r²SCAN+rVV10's value."}, "held_by": "no bond or hydrogen bond, going by distances", "shortest_distances_Å": {"its H to an inhibitor's H": 2.14}, "height_of_its_Ru_above_the_undisturbed_layer's_highest_heavy_atom_Å": 2.2, "bader_charge_of_the_bound_molecule_e": 0.02}, "reactions": [{"sort": "scission of one of its C–H bonds", "equation": "Ru(EtCp)₂ → C₁₄H₁₇Ru* + H*, by C–H scission", "outcome": "DFT converged a saddle, which in the learned potential leads from the whole precursor to the products.", "doubts": ["Some of these results are doubtful; see the notes after them."], "values": [{"quantity": "energy of the saddle, from the layer and the gas apart", "eV": {"r²SCAN+rVV10": 0.85, "optB88-vdW": 0.74, "rev-vdW-DF2": 1.01}, "agreement": "The slab's 3 methods with dispersion agree on the sign, and span 0.27 eV, or 32% of r²SCAN+rVV10's value."}, {"quantity": "barrier, from the bound precursor to the saddle", "eV": {"r²SCAN+rVV10": 1.67, "optB88-vdW": 1.7, "rev-vdW-DF2": 1.71}, "agreement": "The slab's 3 methods with dispersion span 0.04 eV, or 2% of r²SCAN+rVV10's value."}, {"quantity": "that top less the same reaction's on the clean face, each from its own reactants apart, in its own cell and at its own best site, which needn't be the same one", "eV": {"r²SCAN+rVV10": 3.8, "optB88-vdW": 3.14, "rev-vdW-DF2": 3.52}, "agreement": "The slab's 3 methods with dispersion agree on the sign, and span 0.66 eV, or 17% of r²SCAN+rVV10's value."}, {"quantity": "reaction energy with all the products on the surface, from the layer and the gas apart", "eV": {"r²SCAN+rVV10": 0.21, "optB88-vdW": 0.15, "rev-vdW-DF2": 0.43}, "agreement": "The slab's 3 methods with dispersion agree on the sign, and span 0.28 eV, or 133% of r²SCAN+rVV10's value."}], "states": [{"state": "the reaction's top", "energy_eV": 0.85, "lengths_Å": {"C177–H184": 1.74, "H184–Ru88": 1.66, "C177–Ru88": 2.29}, "height_of_its_Ru_above_the_undisturbed_layer's_highest_heavy_atom_Å": 2.0, "bonded_neighbours_Å": {"Ru88": "H184 1.66, C177 2.29, 9 Ru at 2.64 to 2.77", "C177": "H185 1.09, H186 1.09, C176 1.53, Ru88 2.29", "H184": "Ru88 1.66"}, "bader_charges_e": {"Ru88": 0.12, "C177": -0.17, "H184": -0.08}, "work_function_eV": 3.9, "dipole_e_Å": 1.04}, {"state": "the products on the surface", "energy_eV": 0.21, "lengths_Å": {"C177–H184": 2.52, "H184–Ru88": 1.83, "C177–Ru88": 2.19}, "height_of_its_Ru_above_the_undisturbed_layer's_highest_heavy_atom_Å": 1.7, "bonded_neighbours_Å": {"Ru88": "H184 1.83, C177 2.19, 9 Ru at 2.59 to 2.85", "C177": "H185 1.09, H186 1.09, C176 1.51, Ru88 2.19", "H184": "Ru87 1.80, Ru88 1.83, Ru83 1.86"}, "bader_charges_e": {"Ru88": 0.2, "C177": -0.18, "H184": -0.23}, "work_function_eV": 3.8, "dipole_e_Å": 1.13}], "positions_Å": {"the reaction's top": "Ru88 4.01 5.45 12.43; Ru173 3.15 4.13 18.91; C174 1.93 4.87 17.26; C175 3.11 4.26 16.72; C176 4.18 4.92 15.91; C177 3.73 5.72 14.69; C178 3.10 2.89 17.12; C179 1.93 2.65 17.91; C180 1.21 3.88 17.99; H181 1.63 5.90 17.12; H182 4.70 5.63 16.57; H183 4.91 4.15 15.65; H184 3.60 4.36 13.62; H185 4.34 6.62 14.64; H186 2.68 6.00 14.79; H187 3.86 2.17 16.87; H188 1.64 1.71 18.36; H189 0.27 4.04 18.52; C190 3.64 3.51 20.94; C191 4.85 3.61 20.18; C192 5.84 2.52 19.92; C193 5.24 1.12 19.89; C194 4.97 4.97 19.77; C195 3.85 5.70 20.26; C196 3.02 4.79 20.98; H197 3.25 2.61 21.40; H198 6.35 2.73 18.98; H199 6.62 2.56 20.70; H200 4.47 1.05 19.12; H201 4.78 0.86 20.84; H202 6.01 0.37 19.68; H203 5.79 5.37 19.19; H204 3.65 6.75 20.10; H205 2.09 5.04 21.48"}, "notes_on_the_results": {"doubts": ["The search moved inhibitors by up to 2.1 Å across the face, and the energies include that. No barrier to those moves was calculated, so the layer may block more than this shows."]}}, {"sort": "an attack at the O that anchors the inhibitor, with a ligand going to the face's Ru", "equation": "[C₄H₇O]* + Ru(EtCp)₂ → EtCp* + [C₄H₇O]Ru(EtCp)*", "outcome": "Its products didn't keep their bonds as DFT relaxed them."}], "not_searched": ["The clean face's reaction Ru(EtCp)₂ → Ru(EtCp)* + EtCp* wasn't searched here."], "rates": {"celsius": [150, 250, 350], "gas_pressure_Pa": 10, "log10_collisions_with_a_site_per_second": [4.2, 4.1, 4.1], "the_whole_molecule": {"vibrations": "estimated", "entropy_of_adsorption_J_per_mol_K_at_250_C_and_1_bar": -198, "desorption": {"log10_prefactor_per_second_at_250_C": 18.2, "arrhenius_activation_energy_eV_at_250_C": {"r²SCAN+rVV10": 0.71, "rev-vdW-DF2": 0.59, "optB88-vdW": 0.85}, "log10_rate_constant_per_second": {"r²SCAN+rVV10": [9.8, 11.4, 12.5], "rev-vdW-DF2": [11.2, 12.6, "at once"], "optB88-vdW": [8.1, 10.0, 11.3], "spread": [3.1, 2.6, null]}}, "log10_share_of_sites_taken_if_it_did_not_react": {"r²SCAN+rVV10": [-5.6, -7.3, -8.4], "rev-vdW-DF2": [-7.0, -8.4, -9.4], "optB88-vdW": [-3.9, -5.9, -7.2], "spread": [3.1, 2.5, 2.2]}}, "reactions": [{"equation": "Ru(EtCp)₂ → C₁₄H₁₇Ru* + H*, by C–H scission", "note": "By r²SCAN+rVV10 at 150 °C its H could return within a second, so its rate holds only if that H is carried off.", "vibrations": "estimated", "over_its_transition_state_from_the_bound_molecule": {"log10_prefactor_per_second_at_250_C": 12.4, "arrhenius_activation_energy_eV_at_250_C": {"r²SCAN+rVV10": 1.47, "rev-vdW-DF2": 1.51, "optB88-vdW": 1.5}, "log10_rate_constant_per_second": {"r²SCAN+rVV10": [-5.1, -1.8, 0.5], "rev-vdW-DF2": [-5.6, -2.2, 0.2], "optB88-vdW": [-5.5, -2.1, 0.2], "spread": [0.5, 0.4, 0.3]}}, "log10_reverse_rate_constant_per_second": {"r²SCAN+rVV10": [5.6, 7.0, 7.9], "rev-vdW-DF2": [6.5, 7.7, 8.5], "optB88-vdW": [6.3, 7.6, 8.4], "spread": [0.9, 0.7, 0.6]}, "log10_chance_that_a_colliding_molecule_reacts_before_it_leaves": {"r²SCAN+rVV10": [-15.0, -13.3, -12.1], "rev-vdW-DF2": [-16.8, -14.7, -13.3], "optB88-vdW": [-13.6, -12.1, -11.1], "spread": [3.2, 2.6, 2.2]}, "log10_rate_per_site_per_second": {"r²SCAN+rVV10": [-10.8, -9.1, -8.0], "rev-vdW-DF2": [-12.6, -10.6, -9.2], "optB88-vdW": [-9.4, -8.0, -7.0], "spread": [3.2, 2.6, 2.2]}}]}}, "on_the_layer_with_one_molecule_missing": {"the_layer_alone": {"room_above_the_roomiest_site_Å": 3.1, "work_function_eV": 3.7, "dipole_e_Å": 1.22}, "binding": {"doubts": ["Some of these results are doubtful; see the notes after them."], "value": {"quantity": "adsorption energy of the whole precursor, which is negative where it binds", "eV": {"r²SCAN+rVV10": -0.95, "optB88-vdW": -1.19, "rev-vdW-DF2": -0.82}, "agreement": "The slab's 3 methods with dispersion agree on the sign, and span 0.37 eV, or 39% of r²SCAN+rVV10's value."}, "held_by": "no bond or hydrogen bond, going by distances", "shortest_distances_Å": {"its H to an inhibitor's O": 2.21}, "height_of_its_Ru_above_the_undisturbed_layer's_highest_heavy_atom_Å": 1.0, "bader_charge_of_the_bound_molecule_e": -0.01, "notes_on_the_results": {"doubts": ["The search moved inhibitors by up to 1.7 Å across the face, and the energies include that. No barrier to those moves was calculated, so the layer may block more than this shows."]}}, "reactions": [{"sort": "scission of one of its C–H bonds", "equation": "Ru(EtCp)₂ → C₁₄H₁₇Ru* + H*, by C–H scission", "outcome": "DFT converged a saddle, which in the learned potential leads from the whole precursor to the products.", "doubts": ["Some of these results are doubtful; see the notes after them."], "values": [{"quantity": "energy of the saddle, from the layer and the gas apart", "eV": {"r²SCAN+rVV10": -0.59, "optB88-vdW": -0.39, "rev-vdW-DF2": -0.26}, "agreement": "The slab's 3 methods with dispersion agree on the sign, and span 0.33 eV, or 56% of r²SCAN+rVV10's value."}, {"quantity": "barrier, from the bound precursor to the saddle", "eV": {"r²SCAN+rVV10": 0.36, "optB88-vdW": 0.8, "rev-vdW-DF2": 0.56}, "agreement": "The slab's 3 methods with dispersion span 0.44 eV, or 122% of r²SCAN+rVV10's value."}, {"quantity": "that top less the same reaction's on the clean face, each from its own reactants apart, in its own cell and at its own best site, which needn't be the same one", "eV": {"r²SCAN+rVV10": 2.35, "optB88-vdW": 2.01, "rev-vdW-DF2": 2.26}, "agreement": "The slab's 3 methods with dispersion agree on the sign, and span 0.34 eV, or 14% of r²SCAN+rVV10's value."}, {"quantity": "reaction energy with all the products on the surface, from the layer and the gas apart", "eV": {"r²SCAN+rVV10": -1.37, "optB88-vdW": -1.08, "rev-vdW-DF2": -0.95}, "agreement": "The slab's 3 methods with dispersion agree on the sign, and span 0.42 eV, or 31% of r²SCAN+rVV10's value."}], "states": [{"state": "the reaction's top", "energy_eV": -0.59, "lengths_Å": {"C167–H176": 1.58, "H176–Ru83": 1.64, "C167–Ru88": 2.57}, "height_of_its_Ru_above_the_undisturbed_layer's_highest_heavy_atom_Å": -0.3, "bonded_neighbours_Å": {"Ru83": "H176 1.64, C167 2.10, 9 Ru at 2.63 to 2.78", "Ru88": "C168 2.52, 9 Ru at 2.57 to 2.76", "C167": "C168 1.47, C166 1.48, Ru83 2.10, Ru161 2.32, Ru87 2.40", "H176": "Ru83 1.64"}, "bader_charges_e": {"Ru83": 0.12, "Ru88": 0.08, "C167": -0.3, "H176": -0.02}, "work_function_eV": 3.39, "dipole_e_Å": 1.49}, {"state": "the products on the surface", "energy_eV": -1.37, "lengths_Å": {"C167–H176": 4.38, "H176–Ru83": 3.22, "C167–Ru88": 2.55}, "height_of_its_Ru_above_the_undisturbed_layer's_highest_heavy_atom_Å": -0.4, "bonded_neighbours_Å": {"Ru83": "C167 2.11, 9 Ru at 2.57 to 2.79", "Ru88": "C168 2.46, 9 Ru at 2.57 to 2.77", "C167": "C168 1.48, C166 1.49, Ru83 2.11, Ru161 2.29, Ru87 2.40", "H176": "Ru79 1.80, Ru78 1.84, Ru99 1.91"}, "bader_charges_e": {"Ru83": 0.18, "Ru88": 0.1, "C167": -0.36, "H176": -0.26}, "work_function_eV": 3.43, "dipole_e_Å": 1.46}], "positions_Å": {"the reaction's top": "Ru83 5.43 3.16 12.43; Ru87 6.78 5.46 12.33; Ru88 4.05 5.46 12.32; Ru161 5.65 4.25 16.42; C162 5.06 6.14 15.63; C163 6.48 6.06 15.56; C164 7.46 7.00 16.19; C165 6.87 7.91 17.25; C166 6.81 4.98 14.67; C167 5.56 4.40 14.11; C168 4.48 5.14 14.78; H169 4.51 6.84 16.24; H170 8.29 6.41 16.60; H171 7.90 7.61 15.38; H172 6.25 8.68 16.80; H173 7.66 8.42 17.81; H174 6.27 7.35 17.96; H175 7.78 4.52 14.62; H176 5.70 2.83 14.01; H177 3.43 4.87 14.76; C178 6.59 2.72 17.68; C179 6.60 3.97 18.37; C180 7.80 4.66 18.93; C181 9.12 4.13 18.37; C182 5.23 4.37 18.53; C183 4.39 3.36 17.95; C184 5.24 2.34 17.44; H185 7.47 2.18 17.38; H186 7.73 5.74 18.76; H187 7.80 4.53 20.02; H188 9.16 4.23 17.28; H189 9.25 3.07 18.61; H190 9.96 4.67 18.79; H191 4.89 5.27 19.01; H192 3.31 3.37 17.92; H193 4.92 1.42 16.98"}, "notes_on_the_results": {"doubts": ["The search moved inhibitors by up to 2.1 Å across the face, and the energies include that. No barrier to those moves was calculated, so the layer may block more than this shows."]}}, {"sort": "an attack at the O that anchors the inhibitor, with a ligand going to the face's Ru", "equation": "[C₄H₇O]* + Ru(EtCp)₂ → EtCp* + [C₄H₇O]Ru(EtCp)*", "outcome": "Its products didn't keep their bonds as DFT relaxed them."}], "not_searched": ["The clean face's reaction Ru(EtCp)₂ → Ru(EtCp)* + EtCp* wasn't searched here."], "rates": {"celsius": [150, 250, 350], "gas_pressure_Pa": 10, "log10_collisions_with_a_site_per_second": [4.2, 4.1, 4.1], "the_whole_molecule": {"vibrations": "estimated", "entropy_of_adsorption_J_per_mol_K_at_250_C_and_1_bar": -198, "desorption": {"log10_prefactor_per_second_at_250_C": 18.2, "arrhenius_activation_energy_eV_at_250_C": {"r²SCAN+rVV10": 0.84, "rev-vdW-DF2": 0.7, "optB88-vdW": 1.08}, "log10_rate_constant_per_second": {"r²SCAN+rVV10": [8.2, 10.1, 11.4], "rev-vdW-DF2": [9.8, 11.5, 12.5], "optB88-vdW": [5.4, 7.9, 9.5], "spread": [4.4, 3.6, 3.0]}}, "log10_share_of_sites_taken_if_it_did_not_react": {"r²SCAN+rVV10": [-4.0, -6.0, -7.3], "rev-vdW-DF2": [-5.7, -7.3, -8.4], "optB88-vdW": [-1.2, -3.7, -5.4], "spread": [4.5, 3.6, 3.0]}}, "reactions": [{"equation": "Ru(EtCp)₂ → C₁₄H₁₇Ru* + H*, by C–H scission", "note": "By r²SCAN+rVV10 at 150 °C its H could return within a second, so its rate holds only if that H is carried off.", "vibrations": "estimated", "over_its_transition_state_from_the_bound_molecule": {"log10_prefactor_per_second_at_250_C": 11.9, "arrhenius_activation_energy_eV_at_250_C": {"r²SCAN+rVV10": 0.16, "rev-vdW-DF2": 0.35, "optB88-vdW": 0.59}, "log10_rate_constant_per_second": {"r²SCAN+rVV10": [10.1, 10.4, 10.6], "rev-vdW-DF2": [7.7, 8.5, 9.1], "optB88-vdW": [4.9, 6.2, 7.1], "spread": [5.2, 4.2, 3.5]}}, "log10_reverse_rate_constant_per_second": {"r²SCAN+rVV10": [3.9, 5.6, 6.8], "rev-vdW-DF2": [4.9, 6.4, 7.5], "optB88-vdW": [5.0, 6.5, 7.5], "spread": [1.1, 0.9, 0.7]}, "log10_chance_that_a_colliding_molecule_reacts_before_it_leaves": {"r²SCAN+rVV10": [0.0, -0.2, -0.8], "rev-vdW-DF2": [-2.1, -2.9, -3.5], "optB88-vdW": [-0.6, -1.7, -2.4], "spread": [2.1, 2.7, 2.7]}, "log10_rate_per_site_per_second": {"r²SCAN+rVV10": [4.2, 3.9, 3.2], "rev-vdW-DF2": [2.1, 1.2, 0.6], "optB88-vdW": [3.5, 2.5, 1.7], "spread": [2.1, 2.7, 2.6]}}]}}, "run_times": ["annealing of the layer with the learned potential PET-MAD and D3(BJ), 2 runs (160 to 172 atoms): 555 to 1,601 s each on 16 vCPUs (AMD EPYC).", "search for the precursor's poses on the layer with the learned potential PET-MAD and D3(BJ), 2 runs (193 to 205 atoms): 870 to 932 s each on 16 vCPUs (Intel Xeon).", "search for the precursor's reaction in the layer with the learned potential PET-MAD and D3(BJ), 4 runs (193 to 205 atoms): 2,555 to 4,345 s each on 16 vCPUs (Intel Xeon).", "r²SCAN+rVV10 relaxation of a molecule in the DFT code, with the learned potential PET-MAD choosing the steps, 2 runs (33 atoms): 48 to 336 s each on 16 vCPUs (AMD EPYC).", "r²SCAN+rVV10 single point of a molecule in the DFT code, with a search for lower electronic states (33 atoms): 36 s on 16 vCPUs (AMD EPYC).", "r²SCAN+rVV10 relaxation, with the learned potential PET-MAD choosing the steps, 14 runs (160 to 205 atoms): 86 to 961 s each on 16 vCPUs (AMD EPYC, Intel Xeon).", "anneals by molecular dynamics, and relaxations with a learned potential, and not DFT, 6 runs (193 to 205 atoms): 74 to 209 s each on one shared H100.", "r²SCAN+rVV10 single point, with a search for lower electronic states, 8 runs (160 to 205 atoms): 2,499 to 8,714 s each on 16 vCPUs (AMD EPYC, Intel Xeon).", "r²SCAN+rVV10 search for a saddle in the DFT code, with the learned potential PET-MAD choosing the steps, 4 runs (193 to 205 atoms): 493 to 2,080 s each on 16 vCPUs (AMD EPYC, Intel Xeon).", "rev-vdW-DF2 single point, with a search for lower electronic states, 8 runs (160 to 205 atoms): 902 to 3,214 s each on 16 vCPUs (AMD EPYC, Intel Xeon).", "optB88-vdW single point, with a search for lower electronic states, 8 runs (160 to 205 atoms): 927 to 3,313 s each on 16 vCPUs (AMD EPYC, Intel Xeon).", "rev-vdW-DF2 single point of a molecule in the DFT code, with a search for lower electronic states (33 atoms): 32 s on 16 vCPUs (AMD EPYC).", "optB88-vdW single point of a molecule in the DFT code, with a search for lower electronic states (33 atoms): 22 s on 16 vCPUs (AMD EPYC)."]}